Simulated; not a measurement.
{"reaction": "GeH4 → GeH2 + H2", "what": "Reductive elimination of H–H from germane, in the gas", "about": "Each species is calculated as one uncharged molecule in vacuum, in its lowest form found, whatever its form in a real solid, liquid or vapour. Molecules are chosen to fill series, and some have never been made.", "series": ["Reductive elimination of H–H from MH4, in the gas", "Reductive elimination of H–X from GeH3X, in the gas"], "method": {"program": "The DFT code, in Gaussian basis sets, with all electrons and scalar relativity (X2C).", "structures": "Shapes, conformers and spins were searched with the learned potential OrbMol-v2. The lowest few of each spin were then relaxed in PBE0-D3(BJ), which also gave the harmonic vibrations. That used x2c-TZVPPall on C and H, and the energies' basis on other atoms.", "energies": "Single points on those structures, each with a search for lower electronic states, in x2c-TZVPPall (quadruple zeta from K on) with added diffuse functions, and with no counterpoise correction. Open shells are unrestricted, and so is a singlet where that lowers it. Each species has the spin that is lowest in ωB97M-V, which is the main method. ωB97M(2) is a double hybrid.", "CCSD(T)": "On restricted Hartree–Fock orbitals, in x2c-TZVPPall, plus MP2's change on going to x2c-QZVPPall with added diffuse functions. Hf to Hg instead have cc-pwCVTZ-PP and cc-pwCVQZ-PP, with core potentials. The valence is correlated, with any shells just under it, and the rest is frozen. It isn't extrapolated to a complete basis.", "thermal_terms": "An ideal gas at 1 bar, of rigid rotors with PBE0-D3(BJ)'s unscaled harmonic vibrations. The entropy of modes under about 100 cm⁻¹ is damped by Grimme's formula. Only one conformer counts, so entropies and free energies of floppy molecules are rough. All the methods share these terms, and the spin–orbit shift.", "charges_and_bond_orders": "Intrinsic charges and spin populations come from the DFT code's own form of intrinsic atomic orbitals, and bond orders are Wiberg–Mayer indices in similar orbitals.", "spin_orbit_coupling": "Only degenerate radicals' first-order lowering is counted, from their PBE0 orbitals, or for a free atom from the DFT code's built-in PBE atom."}, "check_against_measurements": "This reaction counts as unchecked, as the check had too few cases like it. On 16 measured enthalpies of reductive elimination (of H2, CH4, SiH4 or a halogen, mostly from groups 13 and 14), ωB97M-V is off by a mean of 11 kJ/mol (3.7%), and passes the marks that were set beforehand.", "check_of_the_search": "Of 139 random reactions that were searched again, with 2.5 times the effort and other random starts, 0 of 263 species and 2 of 32 saddles came out over 4 kJ/mol lower. The largest fall in a barrier was 41 kJ/mol (13%). The reaction enthalpies moved by a mean of 0.1 kJ/mol (0.04%). That leaves out 1 whose repeat hadn't ended.", "products_less_reactants": {"enthalpy_at_298_K_kJ_per_mol": {"ωB97M-V": 156.7, "PBE0-D3(BJ)": 171.8, "r²SCAN-D4": 176.1, "ωB97M(2)": 167.1, "CCSD(T)": 160.9}, "agreement": "The 5 values agree on its sign. They span 19 kJ/mol, or 12% of ωB97M-V's.", "its_parts_kJ_per_mol": {"ωB97M-V electronic energy": 171.7, "spin–orbit shift": 0.0, "PBE0-D3(BJ) zero-point energy": -23.0, "heating to 298 K": 8.0}, "PBE0-D3(BJ)_entropy_at_298_K_J_per_mol_K": 134, "ωB97M-V_Gibbs_energy_at_1_bar_kJ_per_mol": {"298 K": 117, "500 K": 89, "700 K": 61}, "D3(BJ)_dispersion's_part_of_PBE0's_value_kJ_per_mol": 1.7}, "barrier": {"path": "One step, in the reactant's spin, in which a hydrogen moves from the centre to the ligand, which leaves. No other mechanism was searched, and one may be faster.", "search": "It's the lowest found in 16 tries with the learned potential OrbMol-v2, refined in PBE0-D3(BJ). It was followed downhill to both sides in PBE0-D3(BJ) too.", "check_against_measurements": "A check on 9 measured activation energies (of β-hydride elimination from alkyls of B, Al and Ga, and of the decay of SiH4, Si2H6 and GeH4) missed its marks, as only 5 gave a saddle in PBE0. With ωB97M-V added for such saddles, 9 of the same cases give one, and ωB97M-V is off by a mean of 10 kJ/mol (6.3%), and most on Si2H6, whose saddle lies under its products. Its changes between like molecules are 83% off, and too few are clear for a verdict.", "from_the_separate_reactants_to_the_saddle_without_tunnelling": {"enthalpy_at_298_K_kJ_per_mol": {"ωB97M-V": 208.0, "PBE0-D3(BJ)": 198.6, "r²SCAN-D4": 191.5, "ωB97M(2)": 216.4, "CCSD(T)": 205.1}, "agreement": "The 5 values agree on its sign. They span 25 kJ/mol, or 12% of ωB97M-V's.", "its_parts_kJ_per_mol": {"ωB97M-V electronic energy": 219.1, "spin–orbit shift": 0.0, "PBE0-D3(BJ) zero-point energy": -11.2, "heating to 298 K": 0.1}, "PBE0-D3(BJ)_entropy_at_298_K_J_per_mol_K": 22, "ωB97M-V_Gibbs_energy_at_1_bar_kJ_per_mol": {"298 K": 201, "500 K": 197, "700 K": 193}, "D3(BJ)_dispersion's_part_of_PBE0's_value_kJ_per_mol": -0.1}, "saddle_in_PBE0-D3(BJ)": {"imaginary_wavenumber_cm⁻¹": 1206, "breaking": [{"bond": "Ge–H", "length_Å": 1.703, "order": 0.81}, {"bond": "Ge–H", "length_Å": 1.559, "order": 0.77}], "forming": [{"bond": "H–H", "length_Å": 1.263, "order": 0.18}], "moving_hydrogen's_intrinsic_charge_e": 0.05, "centre's_intrinsic_charge_e": 0.0, "atoms_Å": "Ge 0.000 0.000 0.000; H 1.450 -0.500 -0.739; H 1.312 0.718 -0.437; H 0.369 -1.080 1.020; H -0.630 -0.631 -1.244"}}, "rates": {"method": "Transition-state theory for this one path, with no tunnelling or recrossing. It's capped where the step or its reverse would outrun the collisions of hard spheres 5 Å across. It's the forward rate alone, in the high-pressure limit, so a small molecule at a reactor's pressure can be far slower, and a surface far faster. The rates aren't checked against measurements, and an error of 10 kJ/mol changes one 8-fold at 300 °C. The methods share their entropies, whose error can be tenfold too, and isn't in the spread.", "200 °C": {"log10_of_the_rate_per_s": {"ωB97M-V": -8.8, "PBE0-D3(BJ)": -7.8, "r²SCAN-D4": -7.0, "ωB97M(2)": -9.8, "CCSD(T)": -8.5}, "spread_across_methods_in_powers_of_ten": 2.7, "in_ωB97M-V": {"set_by": "the saddle", "ΔH_kJ_per_mol": 208, "log10_of_the_prefactor_of_exp(−ΔH/RT)_per_s": 14.1}}, "300 °C": {"log10_of_the_rate_per_s": {"ωB97M-V": -4.7, "PBE0-D3(BJ)": -3.9, "r²SCAN-D4": -3.2, "ωB97M(2)": -5.5, "CCSD(T)": -4.5}, "spread_across_methods_in_powers_of_ten": 2.3, "in_ωB97M-V": {"set_by": "the saddle", "ΔH_kJ_per_mol": 208, "log10_of_the_prefactor_of_exp(−ΔH/RT)_per_s": 14.2}}, "400 °C": {"log10_of_the_rate_per_s": {"ωB97M-V": -1.9, "PBE0-D3(BJ)": -1.1, "r²SCAN-D4": -0.6, "ωB97M(2)": -2.5, "CCSD(T)": -1.6}, "spread_across_methods_in_powers_of_ten": 1.9, "in_ωB97M-V": {"set_by": "the saddle", "ΔH_kJ_per_mol": 207, "log10_of_the_prefactor_of_exp(−ΔH/RT)_per_s": 14.2}}}, "species": [{"species": "GeH4", "name": "germane", "formula": "H4Ge", "spin": "singlet", "starts_relaxed": {"by the learned potential": 16, "by DFT, until clearly higher": 3}, "in_PBE0-D3(BJ)": {"bonds_to_the_centre": [{"ligand": "H", "count": 4, "distances_Å": {"Ge–H": 1.525}, "bond_order": 0.98, "relaxed_force_constant_N_per_m": 272, "ligand's_intrinsic_charge_e": -0.08}], "angles_degrees": {"H–Ge–H": [109, 110]}, "centre's_charge_e": {"intrinsic": 0.33, "Bader": 1.37}, "dipole_moment_D": 0.0, "highest_filled_level_eV": -9.63, "orbital_gap_eV": 9.37, "zero_point_energy_kJ_per_mol": 77.8, "entropy_at_298_K_J_per_mol_K": 217, "strongest_harmonic_infrared_bands_[cm⁻¹,km/mol]": [[822, 287], [2170, 375]], "atoms_Å": "Ge 0.000 0.000 0.000; H 1.116 -0.824 -0.632; H 0.448 1.453 0.119; H -0.317 -0.553 1.386; H -1.247 -0.076 -0.874"}}, {"species": "GeH2", "name": "germylene", "formula": "H2Ge", "spin": "singlet", "spins_tried": ["singlet", "triplet"], "starts_relaxed": {"by the learned potential": 18, "by DFT, until clearly higher": 6}, "in_PBE0-D3(BJ)": {"bonds_to_the_centre": [{"ligand": "H", "count": 2, "distances_Å": {"Ge–H": 1.589}, "bond_order": 0.99, "relaxed_force_constant_N_per_m": 214, "ligand's_intrinsic_charge_e": -0.1}], "angles_degrees": {"H–Ge–H": [91]}, "centre's_charge_e": {"intrinsic": 0.2, "Bader": 0.81}, "dipole_moment_D": 0.24, "highest_filled_level_eV": -6.96, "orbital_gap_eV": 3.93, "zero_point_energy_kJ_per_mol": 28.4, "entropy_at_298_K_J_per_mol_K": 220, "strongest_harmonic_infrared_bands_[cm⁻¹,km/mol]": [[932, 56], [1906, 318], [1917, 357]], "atoms_Å": "Ge 0.000 0.000 0.000; H 1.074 0.072 -1.170; H 0.936 -0.985 0.825"}}, {"species": "H2", "name": "hydrogen", "formula": "H2", "smiles": "[H][H]", "spin": "singlet"}], "run_times": ["search over shapes, conformers and spins, with the learned potential OrbMol-v2, 3 runs (2 to 5 atoms): 10 to 17 s each on 4 vCPUs (AMD EPYC).", "PBE0-D3(BJ) relaxations and vibrations, in the DFT code, 3 runs (2 to 5 atoms): 3 to 30 s each on 4 vCPUs (AMD EPYC).", "single points in four functionals, with PBE0's charges and bond orders, in the DFT code, 4 runs (2 to 5 atoms): 10 to 17 s each on 4 vCPUs (AMD EPYC).", "CCSD(T) in a triple-zeta basis, and MP2 in a quadruple-zeta one, in the DFT code, 4 runs (2 to 5 atoms): 3 to 5 s each on 4 vCPUs (AMD EPYC).", "search for the saddle point, with the learned potential OrbMol-v2 (5 atoms): 42 s on 4 vCPUs (Intel Xeon).", "PBE0-D3(BJ) saddle search and vibrations, in the DFT code (5 atoms): 35 s on 4 vCPUs (AMD EPYC)."]}